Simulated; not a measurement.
{"formula": "LiCuCO3", "space_group": "P2_1/c", "property": "point defect", "of": {"defect": "interstitial O"}, "method": {"name": "HSE06 supercell at one k-point, with the atoms held where r²SCAN left them after a search in PBEsol, and corrected for its size", "program": "VASP 6.6.1, with our DFT code for the band gap and the permittivities, and pydefect 0.10.1 for the correction"}, "notes": ["Charges from 0 to −2 were calculated, in a supercell of 144 atoms whose images lie 9.3 Å apart. There, at one mean-value k-point, away from Γ, VASP relaxed nine defect structures with PBEsol, and then, with r²SCAN, the best at each charge that the defect held. A relaxation stops, often at its first step in the second functional, once it is predicted to gain under 4 meV more in the first or 8 meV in the second, and that gain is counted. One that runs out of steps may have up to 50 meV left. The size correction (after Kumagai and Oba) uses a static permittivity of 6.3 to 9.9 by axis.", "Only its likeliest places were calculated, so a lower one may have been missed.", "The remaining notes are on the crystal's structure and ground state.", "r²SCAN binds monovalent Cu in oxides too weakly against divalent Cu and the metal, by about 0.1 eV for each Cu atom in our test against measurement. So it makes Cu₂O unstable against CuO and Cu, though the real one is stable.", "r²SCAN puts Cu's and Ag's filled d levels too high, so such a compound's gap is typically 0.8 to 1.5 eV too narrow, and can close."], "caution": "Some of these results are doubtful; see the notes after them.", "values": {"stable_charges": null, "transition_levels": null}, "structure": {"cell": {"a": 4.636, "b": 3.035, "c": 16.637, "beta": 95.21}, "sites": [["Li", "4e", 0.1754, 0.2492, 0.0609], ["Cu", "4e", 0.2976, 0.67, 0.7225], ["C", "4e", 0.2844, 0.17, 0.3831], ["O", "4e", 0.142, -0.0033, 0.3202], ["O", "4e", 0.1524, 0.2425, 0.445], ["O", "4e", 0.4417, 0.7386, 0.6177]], "relaxed_in": "r²SCAN", "starting_structure": "a calculated one from the Alexandria database"}, "ground_state": {"method": "r²SCAN", "program": "our DFT code", "energy_above_hull_meV_per_atom": 35, "magnetic_order": "none"}, "notes_on_the_results": {"notes": ["VASP then ran HSE06 on three of the defect's structures and on the perfect cell, with the atoms held. Those are the states that were stable in r²SCAN or might become so, and the hybrid hasn't tested any other charge. The valence-band top is the perfect cell's highest level, moved by r²SCAN's step from its k-point to the true top, and the gap of 3.6 eV is HSE06's by our DFT code.", "Its levels in HSE06 aren't settled, since not every run finished soundly.", "Counting from the valence-band top, the study from r²SCAN's energies, in the same gap, has (0/−1) not settled; (−1/−2) at 1.79 eV.", "These further numbers aren't settled. By HSE06's own states, at −1 and −2, (−1/−2) lies 1.45 eV above the valence-band top.", "The remaining notes are on the crystal's structure and ground state.", "Learned potentials relaxed some other structures of this formula and put them higher, and DFT didn't calculate them, so one may still be lower."], "on_the_method": {"known_error": "This sort of defect wasn't checked systematically, but donors' levels deeper than 0.1 eV were 0.3 eV from measured ones on average, and anion vacancies' 0.5 eV."}}, "run_times": {"this_property": ["Our DFT code, r²SCAN single point (24 atoms, 40 k-points): 17 s on 4 vCPUs (Intel Xeon).", "Our DFT code, HSE06 single point with band energies (24 atoms, 50 k-points, bands at 1 k-point): 60 s on 16 vCPUs (AMD EPYC).", "Our DFT code, r²SCAN single point with band energies (24 atoms, 100 k-points, bands at 4 k-points): 6 s on 16 vCPUs (AMD EPYC).", "Our DFT code, r²SCAN DFPT Γ-point phonons, permittivity and Born charges with their ground state (24 atoms, 70 k-points, further k-points of its own for the field's response): 49 s on 16 vCPUs (AMD EPYC).", "pydefect, finite-size charge corrections, 15 runs: 2 to 7 s each on 4 vCPUs (AMD EPYC), summing to 61 s.", "Its runs, timed or not, include those on the perfect crystal, and the semilocal search for the defect's structures."]}}